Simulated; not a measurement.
{"formula": "Ca4Ta2O9", "space_group": "P2_1/c", "property": "surface energy and band edges", "of": {"face": "(1 0 -3)", "termination": "Ca2Ta2O5, with O at 0.27 Å beneath it as cut"}, "method": {"name": "r²SCAN on a slab, with HSE06 for the band edges that are marked so", "program": "dft", "known_error": "In our tests on ten faces, ionisation energies were on average 0.4 eV off in HSE06 and 0.8 in r²SCAN, and up to 1.1 and 1.7 too low (MgO), and seven faces' affinities 0.3 and 0.4 eV off on average, and up to 0.9 and 1.2; the surface energy is untested."}, "notes": ["The band edges are the crystal's own, and leave out the face's states in the gap.", "The slab is bare and stoichiometric. A learned potential (PET-OMat) chose its cut and starting positions, from which r²SCAN relaxed it, with its middle held. A reconstruction may have been missed.", "The values leave out spin–orbit coupling.", "The remaining notes are on the crystal's structure and ground state.", "In a wide-gap oxide of Ti, V, Nb, Ta, Mo or W, the gap in r²SCAN is typically 0 to 15% below the measured edge of absorption, by our tests."], "caution": "Some of these results are doubtful; see the notes after them.", "values": {"surface_energy_J_per_m2": 1.12, "ionisation_energy_eV": 6.49, "electron_affinity_eV": 1.97, "ionisation_energy_hse06_eV": 7.24, "electron_affinity_hse06_eV": 1.63, "gap_at_face_eV": 3.97, "filled_surface_states_above_valence_top_eV": 0.54, "tensile_surface_stress_averaged_over_directions_N_per_m": 0.1, "outer_atoms_move_out_from_slab_middle_A": {"Ca": {"least": -0.35, "greatest": -0.23}, "O": {"least": -0.04, "greatest": 0.5}, "Ta": -0.23}}, "structure": {"cell": {"a": 9.807, "b": 5.519, "c": 17.045, "beta": 124.04}, "sites": [["Ca", "2a", 0, 0, 0], ["Ca", "2d", 0.5, 0, 0.5], ["Ca", "4e", 0.0463, 0.0195, 0.3951], ["Ca", "4e", 0.2854, 0.5032, 0.7709], ["Ca", "4e", 0.3773, 0.0183, 0.0715], ["Ta", "4e", 0.174, 0.5079, 0.3358], ["Ta", "4e", 0.3322, 0.5105, 0.1642], ["O", "4e", 0.0458, 0.6989, 0.7498], ["O", "4e", 0.1226, 0.6153, 0.4238], ["O", "4e", 0.1719, 0.1701, 0.5533], ["O", "4e", 0.198, 0.7037, 0.6293], ["O", "4e", 0.2236, 0.0923, 0.735], ["O", "4e", 0.2637, 0.2102, 0.4037], ["O", "4e", 0.378, 0.6783, 0.3987], ["O", "4e", 0.4434, 0.6182, 0.1069], ["O", "4e", 0.48, 0.2088, 0.2175]], "relaxed_in": "r²SCAN", "starting_structure": "a calculated one from the Materials Project", "slab": {"atoms": 180, "thickness_A": 17.0, "surface_cell": {"a": 5.52, "b": 24.39, "gamma": 90.0}}}, "ground_state": {"method": "r²SCAN", "program": "dft", "energy_above_hull_meV_per_atom": 0, "magnetic_order": "none"}, "notes_on_the_results": {"notes": ["Relaxing moves O atoms by up to 1.3 Å, so the values are of a face that has rearranged, and may no longer end as it was cut.", "The cut breaks 19.3 Ca–O (2.28 to 2.93 Å) and 5.9 Ta–O (2.07 to 2.12 Å) bonds per nm², besides 1.5 Ca–O (3.14 Å) contacts, for the two new faces together."]}, "run_times": {"this_property": ["The learned potential PET-OMat, first guess at the structure, which DFT may not use (60 atoms): 16 s on 4 vCPUs (AMD EPYC).", "The learned potential PET-OMat, screening and relaxations of candidate slabs, 4 runs: from 2.8 min (at most 128 atoms, 1 face) to 7.9 min (at most 128 atoms, 8 faces) on 16 vCPUs (AMD EPYC), summing to 23 min.", "r²SCAN relaxation in a fixed cell, 8 runs (cell with vacuum): from 8.4 min (120 atoms, 3 k-points, 6 steps) to 36 min (180 atoms, 3 k-points, 8 steps) on 16 vCPUs, summing to 2.4 h.", "r²SCAN single point, 18 runs: from 15 s (60 atoms, 24 k-points) to 11 min (180 atoms, 8 k-points, cell with vacuum) on 16 vCPUs, summing to 71 min.", "r²SCAN single point with band energies, 6 runs: from 13 s (60 atoms, 12 k-points, bands at 1 k-point) to 44 min (180 atoms, 8 k-points, bands at 18 k-points, cell with vacuum) on 16 vCPUs, summing to 2.1 h.", "HSE06 single point with band energies (60 atoms, 8 k-points, bands at 3 k-points): 3.1 min on 32 vCPUs (AMD EPYC).", "HSE06 single point, 3 runs (120 atoms, 3 k-points, cell with vacuum): 14 to 34 min each on 32 vCPUs (AMD EPYC), summing to 81 min.", "HSE06 single point (60 atoms, 6 k-points, cell with vacuum): 31 min on 16 vCPUs (AMD EPYC).", "Together these used 149 vCPU-hours.", "These runs were for 4 cuts of its faces together."]}}